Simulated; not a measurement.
{"formula": "La2IrPt3Ge4", "space_group": "P-4m2", "property": "relaxed structure and formation energy", "method": {"name": "r²SCAN", "program": "our DFT code", "known_error": "On alloys and other crystals with few anions or none in our tests, it missed measured formation enthalpies by 0.05 eV per atom and volumes by 1.5% on average. Its competing phases and elements may have used any of our builds. Put on one zero, their energies agreed within 0.13 meV per atom in nine of ten, but about one magnetic run in fifty ended in another state."}, "notes": ["A learned potential took the relaxation's first steps, and DFT finished it. No distortion of lower symmetry was looked for, except any that an order of spins or orbitals brings, so the crystal may be unstable against one.", "The values with spin–orbit coupling rest on a further run, with no atom moved and the spins started along c. All the others leave it out. In our tests on six compounds, our DFT code and VASP differed by 0.01 eV per atom on average in the coupling's effect on the formation energy.", "The hull is built from a list of measured and predicted phases of these elements, in the same method. Most of those were relaxed by a learned potential and then loosely by DFT, which in a few left the potential's cell as it was.", "In our tests the cohesive energies of 22 transition metals missed by 0.4 eV per atom on average, and a compound carries its elements' errors in proportion.", "The states at the Fermi level are averaged over about 0.1 eV.", "A label such as Pt1 counts that element's sites, in the structure's order.", "The formation energy is relative to double hcp La, fcc Ir, fcc Pt and diamond Ge.", "Our list of phases has no other structure of this formula, so none was compared."], "caution": "Some of these results are doubtful; see the notes after them.", "structure": {"cell": {"a": 4.328, "c": 10.245}, "sites": [["La", "2g", 0, 0.5, 0.2547], ["Ir", "1a", 0, 0, 0], ["Pt", "1b", 0.5, 0.5, 0], ["Pt", "2g", 0, 0.5, 0.6262], ["Ge", "1c", 0.5, 0.5, 0.5], ["Ge", "1d", 0, 0, 0.5], ["Ge", "2g", 0, 0.5, 0.8703]], "relaxed_in": "r²SCAN", "before_relaxation": {"source": "a calculated one from the Alexandria database", "space_group": "P-4m2", "cell": {"a": 4.344, "c": 10.349}, "sites": [["La", "2g", 0, 0.5, 0.253], ["Ir", "1a", 0, 0, 0], ["Pt", "1b", 0.5, 0.5, 0], ["Pt", "2g", 0, 0.5, 0.6283], ["Ge", "1c", 0.5, 0.5, 0.5], ["Ge", "1d", 0, 0, 0.5], ["Ge", "2g", 0, 0.5, 0.8696]]}}, "values": {"formation_energy_eV_per_atom": -0.985, "energy_above_hull_meV_per_atom": 28, "cohesive_energy_eV_per_atom": 5.74, "band_gap_eV": 0.0, "states_at_fermi_level_per_eV_per_atom": 0.58, "unenhanced_sommerfeld_coefficient_mJ_per_K2_per_mol_of_atoms": 1.38, "density_g_per_cm3": 11.64, "volume_Å3_per_atom": 19.19, "magnetic_order": "ferromagnetic", "kind_of_order_is_decided_in_this_method": false, "formation_energy_with_spin_orbit_eV_per_atom": -0.972, "band_gap_with_spin_orbit_eV": 0.0, "states_at_fermi_level_with_spin_orbit_per_eV_per_atom": 0.57, "dimensions_of_bonding": 3, "is_polar": false, "nearest_neighbours_Å": {"Pt–Ge": 2.5, "Ir–Ge": 2.54, "La–Pt": 3.29}, "neighbours": {"La": "6 Pt (4 at 3.29 and 2 at 3.39 Å), 8 Ge at 3.32 Å and 2 Ir at 3.39 Å [1 more Ge at 3.94 Å]", "Ir": "4 Ge at 2.54 Å, 4 Pt at 3.06 Å and 4 La at 3.39 Å", "Pt1": "4 Ge at 2.54 Å, 4 Ir at 3.06 Å and 4 La at 3.39 Å", "Pt2": "5 Ge (1 at 2.50 and 4 at 2.52 Å) and 4 La at 3.29 Å", "Ge1 and Ge2": "4 Pt at 2.52 Å, 4 Ge at 3.06 Å and 4 La at 3.32 Å", "Ge3": "3 Pt (1 at 2.50 and 2 at 2.54 Å), 2 Ir at 2.54 Å and 4 La at 3.32 Å [1 more La at 3.94 Å]"}, "lowest_mixture_of_other_formulas": [{"formula": "LaPt2Ge2", "space_group": "P2_1/c", "share_of_atoms": 0.5, "formation_energy_eV_per_atom": -1.045, "structure_is_from": "the Materials Project"}, {"formula": "LaIrPtGe2", "space_group": "P4/nmm", "share_of_atoms": 0.5, "formation_energy_eV_per_atom": -0.982, "structure_is_from": "OQMD"}], "energy_above_that_mixture_meV_per_atom": 28}, "notes_on_the_results": {"notes": ["The magnetic order is undecided, since the lowest states are too close to rank with confidence. DFT often gives a metal weak moments that the real one lacks, so this one's may not be real.", "Spin–orbit coupling takes its largest spin moment from 0.18 to 0.12 μB."]}, "run_times": {"relaxation_and_ground_state": ["The learned potential PET-MAD, first guess at the structure, which DFT may not use (10 atoms): 15 s on 4 vCPUs (AMD EPYC).", "Our DFT code, r²SCAN single point, 7 runs (10 atoms): from 14 s (192 k-points, light settings) to 34 s (200 k-points, spin-polarised, light settings) on 4 vCPUs (AMD EPYC), summing to 3.1 min.", "Our DFT code, r²SCAN single point, 9 runs (spin-polarised): from 19 s (20 atoms, 100 k-points, light settings) to 48 s (20 atoms, 256 k-points) on 16 vCPUs (AMD EPYC), summing to 4.8 min.", "Our DFT code, r²SCAN relaxation (10 atoms, 196 k-points, spin-polarised, 4 steps): 22 s on 16 vCPUs (AMD EPYC).", "Our DFT code, r²SCAN single point with band energies (10 atoms, 512 k-points, bands at 126 k-points, spin-polarised): 38 s on 16 vCPUs (AMD EPYC).", "Our DFT code, r²SCAN single point with density of states (10 atoms, 147 k-points, 1,176-point k-mesh for the density of states, spin-polarised): 16 s on 16 vCPUs (Intel Xeon).", "Our DFT code, r²SCAN+SOC single point with density of states (10 atoms, 147 k-points, 1,176-point k-mesh for the density of states): 59 s on 16 vCPUs (AMD EPYC).", "Together these used 2.1 vCPU-hours."]}}